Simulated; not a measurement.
{"formula": "FeAsTe", "space_group": "P2_1/c", "property": "band gap under pressure", "method": {"name": "r²SCAN, from cells of slightly less and more volume with the shape and atoms relaxed, at 0 K", "program": "dft", "known_error": "In our tests of r²SCAN on nine mostly stiff crystals without moments, the gap's dE/d ln V was on average 1.0 eV from the measured one and its dE/dP 7 meV per GPa, though a soft crystal's error per GPa can be many times that."}, "notes": ["The slopes leave out spin–orbit coupling, which can change them."], "caution": "The crystal's structure or ground state is in some doubt; see the notes after the results.", "values": {"gap_slope_with_pressure_meV_per_GPa": 11.3, "gap_slope_with_log_volume_eV": -1.33, "least_direct_gap_slope_with_log_volume_eV": -1.33, "hydrostatic_bulk_modulus_GPa": 117}, "structure": {"cell": {"a": 6.202, "b": 6.102, "c": 6.227, "beta": 114.13}, "sites": [["Fe", "4e", 0.2146, 0.0094, 0.2077], ["As", "4e", 0.143, 0.1478, 0.8376], ["Te", "4e", 0.3464, 0.6285, 0.1342]], "relaxed_in": "r²SCAN", "starting_structure": "a calculated one from the Materials Project"}, "ground_state": {"method": "r²SCAN", "program": "dft", "energy_above_hull_meV_per_atom": 0, "band_gap_eV": 0.93, "band_gap_with_spin_orbit_eV": 0.92, "magnetic_order": "none"}, "notes_on_the_results": {"notes": ["With 2% less and more volume (steps of 0.02 in ln V), and the shape and atoms relaxed, the pressure changes by +2.46 and −2.24 GPa, which is a bulk modulus of 117 GPa. Each 1% of volume changes a by 0.34%, b by 0.31% and c by 0.30%, and the angles too.", "The r²SCAN gap changes by +27 meV when squeezed and by −26 meV when stretched, so dE/d ln V is −1.33 eV and dE/dP is 11.3 meV per GPa.", "The gap stays direct, so the least direct gap has nearly the same slope.", "The remaining notes are on the crystal's structure and ground state.", "Without spin–orbit coupling, a narrow gap in r²SCAN of a compound of Sb, Te, Hg or Tl can be too wide as well as too narrow."]}, "run_times": {"this_property": ["r²SCAN relaxation in a fixed cell, 7 runs (12 atoms, 180 k-points): from 13 s (3 steps) to 26 s (5 steps) on 16 vCPUs (AMD EPYC), summing to 2.2 min.", "r²SCAN single point with band energies (12 atoms, 48 k-points, bands at 54 k-points): 17 s on 4 vCPUs (AMD EPYC).", "r²SCAN single point with band energies, 2 runs (12 atoms, 5×5×5 k-mesh, bands at 54 k-points): 10 to 13 s each on 16 vCPUs.", "Together these used 43 vCPU-minutes."]}}